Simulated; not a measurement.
{"material": "Cmcm FeAl₆(001) on P6₃/mmc PdTe(10-10)", "family": "joints between two conductors", "design": {"substrate": "PdTe", "film": "FeAl6", "fit": 1}, "method": "One abrupt interface between two stoichiometric slabs in vacuum, at 0 K, with the film strained to the substrate. Indices are on the axes of each space group's standard setting. Each crystal was relaxed beforehand in r²SCAN+rVV10 in VASP. The learned potential PET-MAD ranked its faces and endings, and with D3 chose the arrangement, and but for magnetic metals and some other magnets set the film's thinning and inner displacements and each slab's far face, which DFT holds as they are. r²SCAN+rVV10 in our DFT code (PAW, 480 eV, dipole correction) relaxed up to 6 Å on each side of the interface, and the same atoms of each slab alone, for up to three pairs of endings. The values are those of the pair with the highest work of separation less the cost of its two cuts, which is the potential's less what the bare slabs gain in DFT.", "check_against_measurements": {"summary": "The works were compared with published values for 30 pairs. The 6 pairs of solid elements, whose values rest on estimated surface energies, were 0.27 J/m² off (root mean square), but the 24 of a metal on a carbide, nitride or boride, mostly measured as liquid drops and then raised by 28% (the median by which the solid metals' calculated surface energies exceed their liquids' measured surface tensions), were 1.3 J/m² too high on average, and their differences hardly beat predicting none (1.15 against 1.26 J/m²). The work functions of 41 faces, nearly all of elements, were 0.31 eV off, and 0.11 eV too low on average. Works between other compounds, and the distance, are unchecked. About a fifth of the library was added after this comparison: most of its magnets, ordered alloys and semimetals, every crystal of over 24 atoms, and those with Pr, Nd or a noble gas.", "properties": {"work of separation": {"bar": "missed, with an error in a change of 1.18 J/m², against a bar of 0.45 and 1.44 for predicting no change", "least_change_taken_as_resolved": "1.45 J/m²"}, "contact potential": {"bar": "missed, with an error in a change of 0.41 eV, against a bar of 0.30 and 0.82 for predicting no change", "least_change_taken_as_resolved": "0.45 eV"}}}, "warnings": ["Nothing tests how far the two crystals would react in time, or whether this interface could be grown. Other faces, endings or oxygen contents can give very different values."], "caution": "Some of these results are doubtful; see the notes after them.", "substrate": {"formula": "PdTe", "space_group": "P6_3/mmc", "lattice_lengths_A": [4.17, 4.17, 5.708], "face": "(10-10)", "cells_in_the_ending": 1, "outer_planes_before_relaxing": "Te, Pd₂ at 1.2 Å, Te at 2.4 Å", "on_the_relaxed_bare_face": "each element's outermost atom lies at a depth of 0.0 Å for Te and 1.2 Å for Pd", "bare_work_function_eV": 4.99}, "film": {"formula": "FeAl6", "space_group": "Cmcm", "lattice_lengths_A": [7.368, 6.39, 8.665], "face": "(001)", "cells_in_the_ending": 1, "outer_planes_before_relaxing": "Al, FeAl₂ at 1.3 Å, Al at 2.6 Å", "on_the_relaxed_bare_face": "each element's outermost atom lies at a depth of 0.0 Å for Al and 2.0 Å for Fe", "note": "The lattice lengths are the unstrained crystal's, and the bare levels the strained film's.", "bare_work_function_eV": 4.11}, "fit": "4 cells of FeAl₆(001) on 4 of PdTe(10-10), with [1-30] along [2-42-3], in 95.2 Å² and 148 atoms; the film is strained by +3.6% and −2.4% in the plane and −0.2% along its normal", "values": {"work_of_separation_J_per_m2": 1.97, "shortest_distance_across_A": 2.44, "contact_potential_eV": -0.88}, "standard_errors": {}, "definitions": {"work_of_separation_J_per_m2": "The energy to part the interface into two relaxed slabs, with the film still strained.", "shortest_distance_across_A": "The shortest distance between an atom of the substrate and one of the film.", "contact_potential_eV": "The film's work function less the substrate's, on the bare faces that join."}, "search": ["the learned potential PET-MAD, with D3's dispersion, relaxed 30 placings of 3 pairs of endings, and has a work of separation of 2.13 J/m² for this one", "PdTe ends, before relaxing and in one cell of its face, in Te, Pd₂ at 1.2 Å, Te at 2.4 Å", "FeAl₆ ends, before relaxing and in one cell of its face, in Al, FeAl₂ at 1.3 Å, Al at 2.6 Å"], "other_endings": ["in the same DFT with FeAl₆ ending in Al, Al₂ at 0.9 Å, Al at 1.7 Å, which ranks 0.23 J/m² behind: contact potential −0.90 eV and work of separation 1.83 J/m², with a bare work function of 4.09 eV for FeAl₆ and Al–Pd nearest across (its joined cell's furthest atom, of Al, moved 3.75 Å; less sure, for a rearranged joined cell, a rearranged bare slab and the start of a reaction or of mixing)", "in the same DFT with FeAl₆ ending in Al₂, Al at 0.9 Å, FeAl₂ at 2.2 Å, which ranks 0.39 J/m² behind: contact potential −0.35 eV and work of separation 1.58 J/m², with a bare work function of 4.64 eV for FeAl₆ and Al–Pd nearest across (its joined cell's furthest atom, of Al, moved 1.82 Å; less sure, for a rearranged joined cell)"], "bonding": "shortest distance across 2.44 Å (Al–Pd, the film's atom first); contacts within 1.17 times their covalent radii and 0.7 Å of both atoms' shortest: Al–Pd 13.7 per nm² at 2.44–2.83 Å, Fe–Te 2.1 per nm² at 2.61–2.64 Å, Al–Te 8.4 per nm² at 2.73–3.02 Å, Fe–Pd 2.1 per nm² at 2.73–2.92 Å", "structure": {"cell_A": [[8.34, 5.708, 0.0], [-8.34, 5.708, 0.0], [0.0, 0.0, 40.32]], "symbols": "Te Pd Pd Te Te Pd Pd Te Te Pd Pd Te Te Pd Pd Te Te Pd Pd Te Te Pd Pd Te Te Pd Pd Te Te Pd Pd Te Te Pd Pd Te Te Pd Pd Te Te Pd Pd Te Te Pd Pd Te Te Pd Pd Te Te Pd Pd Te Te Pd Pd Te Te Pd Pd Te Al Al Al Fe Al Al Al Al Al Al Fe Al Al Al Al Al Al Fe Al Al Al Al Al Al Fe Al Al Al Al Al Al Fe Al Al Al Al Al Al Fe Al Al Al Al Al Al Fe Al Al Al Al Al Al Fe Al Al Al Al Al Al Fe Al Al Al Al Al Al Fe Al Al Al Al Al Al Fe Al Al Al Al Al Al Fe Al Al Al", "substrate_atoms": 64, "positions_from_the_learned_potential_A": [[-4.16, 7.12, 6.9], [-2.08, 5.72, 8.11], [-2.08, 8.53, 8.1], [0.01, 9.98, 9.12], [-2.08, 7.13, 10.5], [-4.17, 5.69, 11.63], [4.17, 2.86, 11.63], [6.26, 4.28, 12.83], [-4.17, 7.14, 14.03], [-2.09, 5.71, 15.22], [-2.13, 8.6, 15.22], [0.05, 9.9, 16.33], [-1.96, 7.16, 17.53], [-3.82, 5.7, 18.87], [-4.06, 8.56, 18.66], [6.26, 4.4, 19.71], [0.01, 1.41, 6.9], [-6.25, 5.72, 8.11], [2.09, 2.82, 8.1], [4.18, 4.27, 9.12], [-6.25, 7.13, 10.5], [0.0, 11.4, 11.63], [-0.0, 2.86, 11.63], [2.08, 4.28, 12.83], [0.0, 1.43, 14.03], [-6.2, 5.68, 15.21], [2.05, 2.83, 15.24], [4.11, 4.37, 16.34], [-6.21, 6.99, 17.65], [8.19, 5.78, 18.52], [0.04, 2.82, 18.84], [2.14, 3.77, 20.29], [0.01, 7.12, 6.9], [2.09, 5.72, 8.11], [2.09, 8.53, 8.1], [-4.16, 4.27, 9.12], [2.09, 7.13, 10.5], [0.0, 5.69, 11.63], [-0.0, 8.57, 11.63], [2.08, 9.99, 12.83], [0.0, 7.14, 14.03], [1.99, 5.72, 15.27], [2.18, 8.53, 15.29], [-4.14, 4.31, 16.43], [1.98, 7.09, 17.78], [0.99, 6.34, 20.51], [0.05, 8.57, 18.95], [-5.46, 4.21, 20.41], [4.18, 7.12, 6.9], [6.26, 5.72, 8.11], [-2.08, 2.82, 8.1], [0.01, 4.27, 9.12], [6.26, 7.13, 10.5], [4.17, 5.69, 11.63], [-4.17, 2.86, 11.63], [-2.08, 4.28, 12.83], [4.17, 7.14, 14.03], [6.28, 5.74, 15.31], [-2.08, 2.87, 15.21], [-0.0, 4.23, 16.4], [-2.24, 1.63, 17.68], [4.04, 5.78, 18.86], [-3.28, 2.32, 20.32], [-1.65, 4.48, 20.04], [3.47, 7.92, 33.35], [-2.99, 9.08, 33.42], [3.67, 5.33, 32.78], [1.66, 4.88, 31.22], [6.22, 4.54, 31.1], [5.46, 7.15, 31.42], [3.66, 5.34, 30.06], [-3.17, 8.85, 29.1], [3.94, 7.84, 29.08], [5.44, 5.67, 28.25], [7.39, 6.15, 26.94], [2.82, 6.48, 26.94], [3.59, 3.91, 26.94], [5.42, 5.69, 25.62], [3.89, 7.82, 24.79], [-3.13, 8.87, 24.79], [3.76, 5.34, 23.67], [1.73, 4.84, 22.66], [6.29, 4.47, 22.54], [5.61, 7.18, 22.58], [3.44, 6.34, 21.2], [-0.7, 10.78, 33.35], [1.18, 6.22, 33.42], [-0.5, 8.19, 32.78], [-2.51, 7.74, 31.22], [2.05, 7.4, 31.1], [1.29, 10.0, 31.42], [-0.51, 8.19, 30.06], [1.0, 6.0, 29.1], [-0.23, 10.69, 29.08], [1.27, 8.53, 28.25], [3.22, 9.0, 26.94], [-1.35, 9.34, 26.94], [-0.58, 6.76, 26.94], [1.26, 8.52, 25.65], [-0.25, 10.71, 24.84], [1.1, 5.98, 24.77], [-0.6, 8.16, 23.95], [-2.53, 7.62, 22.74], [1.75, 7.55, 22.74], [0.95, 10.16, 22.32], [-0.61, 8.08, 21.28], [1.39, 3.64, 33.35], [-5.07, 4.8, 33.42], [-6.76, 6.76, 32.78], [-0.42, 0.6, 31.22], [-4.21, 5.97, 31.1], [3.37, 2.87, 31.42], [-6.76, 6.76, 30.06], [-5.25, 4.57, 29.1], [1.85, 3.56, 29.08], [-4.98, 7.1, 28.25], [-3.04, 7.58, 26.94], [0.74, 2.2, 26.94], [-6.83, 5.34, 26.94], [-5.01, 7.09, 25.6], [1.86, 3.54, 24.77], [-5.25, 4.54, 24.73], [-6.67, 6.72, 23.58], [-0.49, 0.65, 22.86], [-4.21, 5.81, 22.64], [3.49, 2.8, 22.66], [-0.67, 1.23, 20.65], [-2.78, 6.5, 33.35], [-0.9, 1.94, 33.42], [-2.59, 3.9, 32.78], [-4.59, 3.46, 31.22], [-0.04, 3.12, 31.1], [-0.8, 5.72, 31.42], [-2.59, 3.91, 30.06], [-1.08, 1.72, 29.1], [-2.32, 6.41, 29.08], [-0.81, 4.24, 28.25], [1.13, 4.72, 26.94], [-3.43, 5.06, 26.94], [-2.66, 2.48, 26.94], [-0.85, 4.28, 25.62], [-2.42, 6.36, 24.81], [-1.03, 1.77, 24.86], [-2.57, 3.9, 23.68], [-4.61, 3.3, 22.68], [0.04, 3.05, 22.71], [-0.73, 5.66, 22.45], [-3.24, 7.33, 20.59]], "relaxed_positions_A": [[-4.16, 7.12, 6.9], [-2.08, 5.72, 8.11], [-2.08, 8.53, 8.1], [0.01, 9.98, 9.12], [-2.08, 7.13, 10.5], [-4.17, 5.69, 11.63], [4.17, 2.86, 11.63], [6.26, 4.28, 12.83], [-4.17, 7.14, 14.03], [-2.07, 5.73, 15.23], [-2.11, 8.6, 15.24], [0.05, 9.92, 16.35], [-1.94, 7.18, 17.53], [-3.84, 5.76, 18.83], [-4.0, 8.59, 18.64], [6.31, 4.4, 19.74], [0.01, 1.41, 6.9], [-6.25, 5.72, 8.11], [2.09, 2.82, 8.1], [4.18, 4.27, 9.12], [-6.25, 7.13, 10.5], [0.0, 11.4, 11.63], [-0.0, 2.86, 11.63], [2.08, 4.28, 12.83], [0.0, 1.43, 14.03], [-6.21, 5.69, 15.2], [2.06, 2.84, 15.22], [4.14, 4.39, 16.33], [-6.19, 7.02, 17.63], [8.25, 5.78, 18.53], [0.06, 2.82, 18.85], [2.16, 3.76, 20.3], [0.01, 7.12, 6.9], [2.09, 5.72, 8.11], [2.09, 8.53, 8.1], [-4.16, 4.27, 9.12], [2.09, 7.13, 10.5], [0.0, 5.69, 11.63], [-0.0, 8.57, 11.63], [2.08, 9.99, 12.83], [0.0, 7.14, 14.03], [2.0, 5.73, 15.27], [2.19, 8.53, 15.32], [-4.13, 4.33, 16.42], [2.01, 7.09, 17.81], [0.93, 6.3, 20.5], [0.11, 8.59, 18.96], [-5.46, 4.24, 20.39], [4.18, 7.12, 6.9], [6.26, 5.72, 8.11], [-2.08, 2.82, 8.1], [0.01, 4.27, 9.12], [6.26, 7.13, 10.5], [4.17, 5.69, 11.63], [-4.17, 2.86, 11.63], [-2.08, 4.28, 12.83], [4.17, 7.14, 14.03], [6.3, 5.76, 15.31], [-2.08, 2.88, 15.25], [0.02, 4.25, 16.41], [-2.2, 1.66, 17.69], [4.14, 5.79, 18.8], [-3.28, 2.3, 20.3], [-1.68, 4.52, 19.98], [3.45, 7.9, 33.42], [-3.02, 9.05, 33.48], [3.64, 5.3, 32.84], [1.63, 4.86, 31.28], [6.19, 4.51, 31.16], [5.43, 7.12, 31.48], [3.63, 5.31, 30.13], [-3.2, 8.82, 29.17], [3.91, 7.81, 29.15], [5.41, 5.64, 28.32], [7.36, 6.12, 27.01], [2.79, 6.46, 27.01], [3.57, 3.88, 27.01], [5.38, 5.66, 25.67], [3.87, 7.8, 24.82], [-3.16, 8.86, 24.84], [3.73, 5.37, 23.66], [1.7, 4.82, 22.67], [6.28, 4.46, 22.58], [5.6, 7.16, 22.57], [3.41, 6.34, 21.14], [-0.72, 10.75, 33.42], [1.15, 6.2, 33.48], [-0.53, 8.16, 32.84], [-2.54, 7.71, 31.28], [2.02, 7.37, 31.16], [1.26, 9.97, 31.48], [-0.54, 8.16, 30.13], [0.97, 5.97, 29.17], [-0.26, 10.67, 29.15], [1.24, 8.5, 28.32], [3.19, 8.97, 27.01], [-1.38, 9.31, 27.01], [-0.6, 6.73, 27.01], [1.23, 8.51, 25.69], [-0.27, 10.7, 24.88], [1.07, 5.97, 24.82], [-0.61, 8.16, 23.95], [-2.56, 7.63, 22.77], [1.75, 7.47, 22.74], [1.0, 10.14, 22.36], [-0.65, 8.06, 21.28], [1.36, 3.61, 33.42], [-5.1, 4.77, 33.48], [-6.78, 6.73, 32.84], [-0.45, 0.57, 31.28], [-4.24, 5.94, 31.16], [3.34, 2.84, 31.48], [-6.79, 6.73, 30.13], [-5.28, 4.54, 29.17], [1.82, 3.53, 29.15], [-5.01, 7.07, 28.32], [-3.07, 7.55, 27.01], [0.71, 2.17, 27.01], [-6.86, 5.31, 27.01], [-5.05, 7.07, 25.67], [1.84, 3.53, 24.81], [-5.26, 4.54, 24.77], [-6.68, 6.71, 23.62], [-0.49, 0.61, 22.89], [-4.21, 5.78, 22.65], [3.46, 2.81, 22.68], [-0.68, 1.23, 20.67], [-2.81, 6.47, 33.42], [-0.93, 1.91, 33.48], [-2.61, 3.88, 32.84], [-4.62, 3.43, 31.28], [-0.07, 3.09, 31.16], [-0.83, 5.69, 31.48], [-2.62, 3.88, 30.13], [-1.11, 1.69, 29.17], [-2.35, 6.38, 29.15], [-0.84, 4.22, 28.32], [1.1, 4.69, 27.01], [-3.46, 5.03, 27.01], [-2.69, 2.45, 27.01], [-0.89, 4.25, 25.66], [-2.45, 6.33, 24.84], [-1.08, 1.74, 24.89], [-2.59, 3.88, 23.69], [-4.66, 3.28, 22.68], [0.01, 3.03, 22.78], [-0.78, 5.63, 22.46], [-3.33, 7.35, 20.62]], "largest_force_eV_per_A": 0.019}, "notes_on_the_results": {"warnings": ["The joined cell has rearranged, moving an atom of Pd in PdTe by 2.0 Å and an atom of Al in FeAl₆ by 3.7 Å, and another search could end elsewhere.", "Alone, the slab of FeAl₆ has rearranged, moving an atom of Al by 2.8 Å. Its bare levels are that slab's, and the work is measured against it."]}, "run_times": ["structure search with the learned potential PET-MAD and D3 (148 atoms): 411 s on 16 vCPUs (AMD EPYC).", "r²SCAN+rVV10 relaxation of a slab in our DFT code, 7 runs (64 to 148 atoms): 62 to 646 s each on 16 vCPUs (AMD EPYC, Intel Xeon).", "r²SCAN+rVV10 single point of a slab in our DFT code, 7 runs (64 to 148 atoms): 37 to 453 s each on 16 vCPUs (AMD EPYC)."]}